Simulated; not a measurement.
{"formula": "Hf2ZrGeO8", "space_group": "I-42m", "property": "piezoelectric response", "method": {"name": "r²SCAN, from the Berry phases and stresses of strained cells, the Born charges and the vibrations at Γ, at 0 K", "program": "dft", "known_error": "In our tests of r²SCAN on three crystals like wurtzite, d₃₃ was 2 to 20% from the measured one, and a soft crystal's coefficients, or those whose electrons' and atoms' parts largely cancel, can be much further off."}, "notes": ["The coefficients are the independent ones of one domain, in Voigt's notation, with x along a and y in the plane of a and b. e is for a held strain, and d for a free crystal. Both change sign in the inverted crystal.", "The values leave out spin–orbit coupling.", "The remaining notes are on the crystal's structure and ground state.", "The gap in r²SCAN is typically 20 to 30% too narrow, by our tests."], "caution": "Some of these results are doubtful; see the notes after them.", "structure": {"cell": {"a": 4.993, "c": 10.47}, "sites": [["Hf", "4d", 0, 0.5, 0.25], ["Zr", "2a", 0, 0, 0], ["Ge", "2b", 0, 0, 0.5], ["O", "8i", 0.1974, 0.1974, 0.1604], ["O", "8i", 0.2137, 0.2137, 0.4108]], "relaxed_in": "r²SCAN", "starting_structure": "a calculated one, made by putting other elements into a structure from the Materials Project or the Crystallography Open Database and relaxing it with the learned potential PET-OMat"}, "values": {"largest_longitudinal_e_C_per_m2": 2.5, "largest_longitudinal_d_pC_per_N": null, "largest_shear_d_pC_per_N": null, "size_of_hydrostatic_d_pC_per_N": 0.0, "largest_longitudinal_g_mV_m_per_N": 181, "largest_thickness_coupling_k2_percent": 10.0, "largest_shear_thickness_coupling_k2_percent": 78.2, "largest_clamped_film_e31f_C_per_m2": 8.42, "largest_harvesting_figure_GPa": 134, "e_C_per_m2": {"e14": 2.85, "e36": 0.79}, "d_pC_per_N": null, "elastic_constants_GPa": {"C11": 388, "C12": 223, "C13": 121, "C33": 347, "C44": 9.4, "C66": 96.0}}, "ground_state": {"method": "r²SCAN", "program": "dft", "energy_above_hull_meV_per_atom": 11, "magnetic_order": "none"}, "notes_on_the_results": {"notes": ["Strain coefficients, for a free crystal, as calculated but too unsure to count: d₁₄ = 304 and d₃₆ = 8.2 pC/N.", "The longitudinal e is largest in size along (x, y, z) = (0.58, 0.58, 0.58), at +2.50 C/m². Of that, −0.14 comes from the electrons with the atoms held, and +2.64 from the atoms' shifts, to which the vibration at 115 cm⁻¹ (39% O, 37% Hf and 15% Zr, by kinetic energy) gives +2.03.", "A plate's most nearly longitudinal thickness vibration has a coupling k² of up to 10.0%, with the plate's normal along (x, y, z) = (0.51, 0.51, 0.69). Along it, the static permittivity with the cell held is 21.6, and the stiffness against stretching is 259 GPa. A shear thickness vibration's k² is up to 78.2%, with the normal along the lattice's [110]. Its motion is along (x, y, z) = (0.00, 0.00, 1.00), with an e of 2.85 C/m² in size and a stiffness at zero field of 9.4 GPa. The static permittivity along that normal is 27.2.", "In a film that its substrate holds in the plane, the transverse coefficient e₃₁,f, which is the charge on its faces for a stretch in the plane, is up to 8.42 C/m² in size, with the film's normal along (x, y, z) = (0.70, 0.70, 0.18). With that normal, e₃₁,f is −8.42 C/m² for a stretch along (x, y, z) = (−0.13, −0.13, 0.98), against −1.85 for one across that. Of the −8.42, +0.40 comes from the electrons with the atoms held, and −8.82 from the atoms' shifts, to which the vibration at 115 cm⁻¹ (39% O, 37% Hf and 15% Zr, by kinetic energy) gives −7.77. The harvesting figure e₃₁,f²/ε is up to 134 GPa, with the normal along (x, y, z) = (0.68, 0.68, 0.29), where e₃₁,f is 7.52 C/m² in size and the film's relative permittivity is 47.6.", "The strain coefficients d are too unsure to count one by one, since together they would change by more than a quarter with C₁₁, C₂₂, … C₆₆ each 1 GPa stiffer and the vibrations stiffer by their likely error. Most of that change comes from the vibrations, the lowest of which is at 88 cm⁻¹. So stiffened, the largest longitudinal d would be 83.6 pC/N and the largest shear coefficient would be 213 pC/N. A plate's largest voltage coefficient g is less sensitive, and is 181 mV m/N in size, with the field along (x, y, z) = (0.43, 0.43, 0.80). The crystal isn't polar, so an equal pressure on all sides gives no polarisation.", "Those oversensitive figures came out as follows: the largest longitudinal d 118.4 pC/N and the largest shear coefficient 303.5 pC/N."]}, "run_times": {"this_property": ["r²SCAN DFPT Γ-point phonons, permittivity and Born charges with their ground state (12 atoms, 75 k-points, further k-points of its own for the field's response): 62 s on 4 vCPUs (Intel Xeon Platinum 8488C).", "r²SCAN single point with Berry-phase polarisation, 5 runs (12 atoms, 5×5×5 k-mesh): 8 to 29 s each on 4 vCPUs, summing to 73 s.", "Together these used 9.0 vCPU-minutes."]}}